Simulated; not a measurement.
{"material": "A free film of polar orthorhombic (Pca2₁) Hf0.5Zr0.5O2 with (001) faces, 5 layers of cations thick, at its crystal's own lattice, bare", "series": ["A free film of polar orthorhombic (Pca2₁) Hf0.5Zr0.5O2 with (001) faces, at its crystal's own lattice, bare. What changes is the thickness.", "A free film of a compound in the phase polar orthorhombic (Pca2₁) with (001) faces, 5 layers of cations thick, at its crystal's own lattice, bare. What changes is the compound.", "A free film of Hf0.5Zr0.5O2 with faces that come from the fluorite cube's {100}, 5 layers of cations thick, at its crystal's own lattice, bare. What changes is the phase and its face."], "method": "Plane-wave PAW DFT in VASP 6.6.1, with static nuclei and a 600 eV cutoff, on a neutral periodic film of Zr5Hf5O20 with 14 Å of vacuum and a dipole correction. It was cut from the crystal's r²SCAN+rVV10 structure (indexed on a cell of 5.249, 5.038 and 5.061 Å at 90.0°, 90.0° and 90.0°), with a face of 5.038 × 5.249 Å at 90.0°. Hf and Zr fill alternate planes, which cross the film. Energies are on a 2×2 k-mesh that is shifted off Γ. Levels are on a 2×2 one with Γ, which can miss a band's edge, and so are HSE06's energies, as differences from r²SCAN+rVV10's. One-shot HSE06 is HSE06's energy and levels on r²SCAN+rVV10's orbitals, without self-consistency. There is no vibrational energy, substrate or electrode. The learned potential PET-MAD, with an electrostatic term of ours, relaxed 336 arrangements of a face on 1 cut between the layers of cations, with the inside held, and then 49 whole films. It also relaxed 2 starts made from the forms that like films take at another thickness or strain, in a smaller cell or in a like compound, or from its own with Hf and Zr exchanged. With steps from PET-MAD, r²SCAN+rVV10 relaxed 6 structures, and this is the lowest. The others ended +0.01, +0.02, +1.57, +1.57 and +1.57 eV from it. One that only DFT keeps may have little or no barrier against leaving its phase. No larger cell was searched, and no other phase unless this film or a like one fell into it. Every atom was free, with no symmetry. The other functionals' values are single points on that structure and on its crystal's. By our own marks, a film keeps its phase if at most a twentieth of its middle layers' bonds break, as few are new, and as vectors they lie within 0.35 Å of the crystal's on average. A bond that moves by over 1.2 Å counts as broken.", "known_errors": ["r²SCAN+rVV10's bare surface energies, as means over Wulff shapes, against 17 measured on oxides, nearly all by calorimetry on powders: 28% off on average (our mark is 25%), and 7 are too large in size; the changes between them are 79% off (mark 50%), and 37 of 49 go the right way. This missed our marks. The measurements disagree too: monoclinic ZrO2 has 3.45 J/m² by its heat of solution (Radha et al., 2009), and 1.93 by that of adsorbing water (Drazin and Castro, 2015).", "r²SCAN+rVV10's shifts of the outer atoms, against 18 from diffraction on TiO2, Al2O3, MgO and ZnO: 64% off on average (our mark is 40%), and 12 are too large in size; 16 of 18 have the right sign. This missed our marks.", "The crystals' ionisation energies in HSE06, one-shot or self-consistent, against 9 from photoemission on oxides and GaN: 7% off on average (our mark is 10%), and 3 are too large in size; the changes between them are 71% off (mark 50%), and 24 of 27 go the right way. This missed our marks.", "A search with twice the effort, from another seed, found a lower form, by over 0.02 J/m², in 0 of 40 bare films that keep their phase. The largest gain was 0.00 J/m², or 0% of their mean surface energy.", "The records give the forms so found, but a film with no such start may have missed as much.", "In PBEsol, Quantum ESPRESSO's energies for each area differ from VASP's by 1.1% on average, in 82 of our bare films.", "On average over the 306 of our bare Hf0.5Zr0.5O2 films that had both, one-shot HSE06 differs from self-consistent HSE06 by 0.2% in the energy for each area, +0.05 eV (+0.6%) in the ionisation energy and +0.13 eV (+2.4%) in the gap."], "doubts": ["Some of these results are doubtful; see the notes after them."], "thickness_at_the_crystal's_density_nm": 1.27, "r²SCAN+rVV10_phase": "Of the 28 bonds that its middle has as cut, it has broken 5, and it has made 3 new. As vectors they lie 0.76 Å from the crystal's. The coordination there is 6.2. So it has left its phase, as it was cut. Of the compound's crystals that we calculated, each turned and strained to fit, the nearest to its middle is tetragonal (P4₂/nmc), with the atoms a root-mean-square 0.27 Å off, and the next is non-polar orthorhombic (Pbcn), at 0.30 Å. That is no close fit.", "energies": {"about": "The film's energy over that of its crystal, for the area of its two faces, so it's their mean.", "excess_energy_J_per_m2": {"r²SCAN+rVV10": 1.903, "r²SCAN": 1.598, "PBEsol": 1.555, "LDA": 1.896, "one-shot HSE06": 1.43, "HSE06": 1.427, "spread_as_percent_of_the_main_value": 25}, "the_compound's_usual_phase": "monoclinic (P2₁/c)", "the_film's_energy_over_that_phase's_crystal_meV_per_cation": {"r²SCAN+rVV10": 667.4, "r²SCAN": 582.8, "PBEsol": 569.2, "LDA": 669.7, "one-shot HSE06": 538.9, "HSE06": 538.1}, "its_own_crystal's_part_of_that_meV_per_cation": {"r²SCAN+rVV10": 39.3, "r²SCAN": 55.3, "PBEsol": 55.8, "LDA": 43.9, "one-shot HSE06": 66.7, "HSE06": 67.1}}, "r²SCAN+rVV10_stress": {"about": "The film's stress beyond its crystal's, as the mean of its two faces. It's positive where a face would shrink, and x is along the cell's first axis.", "excess_stress_N_per_m": {"xx": 0.58, "yy": 5.43, "xy": 0.66}}, "r²SCAN+rVV10_polarisation": {"the_crystal's_bound_charge_by_formal_charges": "0.91 e on each face of the cell (55 μC/cm²), positive on the bottom"}, "levels_eV": {"the_top's_vacuum_over_the_bottom's": {"r²SCAN+rVV10": -0.05, "r²SCAN": -0.05, "PBEsol": -0.05, "LDA": -0.04, "HSE06": -0.04}, "about_the_edges": "Against the vacuum beside each face. The film's own edges are its last filled and first empty levels, wherever in the film they lie.", "the_film's_own_edges": {"r²SCAN+rVV10": {"top": {"ionisation_energy": 7.32, "electron_affinity": 3.23}, "bottom": {"ionisation_energy": 7.37, "electron_affinity": 3.28}, "gap": 4.09}, "one-shot HSE06": {"top": {"ionisation_energy": 8.09, "electron_affinity": 2.79}, "bottom": {"ionisation_energy": 8.14, "electron_affinity": 2.83}, "gap": 5.31}, "HSE06": {"top": {"ionisation_energy": 8.05, "electron_affinity": 2.86}, "bottom": {"ionisation_energy": 8.09, "electron_affinity": 2.9}, "gap": 5.18}}}, "r²SCAN+rVV10_structure": {"about": "Coordinations are Hoppe's effective ones, with their weighted bond lengths. An anion's charge is Bader's, with its hydrogens'. A face's anions are those down to 1.2 Å under its outer layer of cations.", "space_group_within_0.05_A": "P1", "its_cut_leaves_two_like_faces": false, "the_crystal": {"coordination": 6.8, "bond_A": 2.139, "bader_charge_e": 2.67, "anions": ["4 O on 3 cations at 2.11 Å, -1.33 e", "4 O on 4 cations at 2.18 Å, -1.34 e"]}, "layers_of_cations_from_the_top": {"coordination": [4.8, 5.8, 6.2, 6.1, 4.8], "bond_A": [2.043, 2.095, 2.119, 2.113, 2.055], "bader_charge_e": [2.59, 2.64, 2.66, 2.66, 2.6]}, "spacings_between_them_A": [2.724, 2.635, 2.658, 2.662], "their_changes_from_the_crystal's_percent": [7.6, 4.1, 5.1, 5.2], "each_face's_anions_and_any_foreign_ones_inside": {"top": ["2 O on 2 cations at 2.02 Å, -1.27 e", "2 O on 3 cations at 2.09 Å, -1.32 e"], "bottom": ["2 O on 2 cations at 2.03 Å, -1.27 e", "1 O on 3 cations at 2.07 Å, -1.30 e", "1 O on 4 cations at 2.25 Å, -1.36 e"]}, "cell_A": [[5.038, 0.0, 0.0], [-0.002, 5.249, 0.0], [0.0, 0.0, 26.6]], "fractional_positions": {"O": "0.1082 0.2382 0.7362; 0.5964 0.7494 0.7334; 0.0739 0.7689 0.6701; 0.5791 0.2778 0.6690; 0.0465 0.3192 0.6362; 0.5278 0.8305 0.6299; 0.9981 0.8703 0.5696; 0.4685 0.3033 0.5605; 0.9667 0.3467 0.5402; 0.4434 0.7753 0.5296; 0.9443 0.8130 0.4718; 0.4775 0.2193 0.4601; 0.9778 0.2775 0.4410; 0.5140 0.6883 0.4276; 0.0131 0.7342 0.3723; 0.4784 0.1469 0.3619; 0.9736 0.1934 0.3382; 0.4450 0.6185 0.3272; 0.9406 0.6603 0.2706; 0.4405 0.1256 0.2638", "Zr": "0.8669 0.4875 0.7040; 0.2463 0.6045 0.5972; 0.6851 0.5230 0.4944; 0.2633 0.4377 0.3943; 0.6890 0.3728 0.2957", "Hf": "0.3576 0.9903 0.6996; 0.7526 0.1244 0.6016; 0.1886 0.0631 0.5063; 0.7665 0.9825 0.4065; 0.1938 0.8949 0.3050"}}, "notes_on_the_results": {"doubts": ["This film has left the phase that it was cut from, so its values are those of what it became, and its energy for each area isn't that phase's surface energy. "]}, "run_times": ["a crystal's r²SCAN+rVV10 relaxation in VASP, with steps from PET-MAD, 6 runs (12 to 24 atoms): 219 to 776 s each on 16 vCPUs (AMD EPYC, Intel Xeon).", "a search of the faces with the learned potential PET-MAD, 2 runs (30 atoms): 235 to 456 s each on 16 vCPUs (AMD EPYC).", "a film's r²SCAN+rVV10 relaxation in VASP, with steps from PET-MAD, 9 runs (30 atoms): 331 to 4,966 s each on 16 vCPUs (AMD EPYC, Intel Xeon).", "relaxations with the learned potential PET-MAD (30 atoms): 50 s on 8 vCPUs (AMD EPYC).", "a film's single points in VASP, in r²SCAN+rVV10, r²SCAN, PBEsol and the LDA, with Bader's charges by critic2 (30 atoms): 427 s on 16 vCPUs (AMD EPYC).", "a film's one-shot HSE06 single point in VASP, after one in r²SCAN+rVV10 (30 atoms): 338 s on 16 vCPUs (AMD EPYC).", "a film's HSE06 single point in VASP, after one in r²SCAN+rVV10 (30 atoms): 1,447 s on 16 vCPUs (AMD EPYC).", "a crystal's single points in VASP, in r²SCAN+rVV10, r²SCAN, PBEsol and the LDA, with Bader's charges by critic2 (12 atoms): 192 s on 8 vCPUs (AMD EPYC).", "a crystal's one-shot HSE06 single point in VASP, after one in r²SCAN+rVV10, 3 runs (12 atoms): 125 to 210 s each on 8 vCPUs (AMD EPYC).", "a crystal's HSE06 single point in VASP, after one in r²SCAN+rVV10 (12 atoms): 576 s on 16 vCPUs (Intel Xeon).", "a crystal's single points in VASP, in r²SCAN+rVV10, r²SCAN, PBEsol and the LDA, with Bader's charges by critic2, 2 runs (12 atoms): 215 to 322 s each on 16 vCPUs (AMD EPYC).", "a crystal's HSE06 single point in VASP, after one in r²SCAN+rVV10, 2 runs (12 atoms): 929 to 1,308 s each on 32 vCPUs (AMD EPYC)."]}